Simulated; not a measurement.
{"material": "amorphous Si₉₂Al₈ oxynitride with 74% N", "family": "silicate glasses and oxynitrides", "design": {"base": "Si", "second": "Al", "second_percent": 8, "third": null, "third_percent": 0, "fourth": null, "fourth_percent": 0, "nitrogen": 74}, "nominal_atomic_percent": {"Al": 3.29, "N": 43.56, "O": 15.3, "Si": 37.85}, "method": "One cell of this glass, which learned potentials quenched from the melt and DFT then relaxed. One cell's values scatter about the glass's. Springs kept the hot anions from pairing. So fast a quench leaves more disorder than a real glass has, and the composition may really crystallise or unmix. VASP then calculated the cells in r²SCAN+rVV10 at one k-point, without spin. A cell counts as relaxed if no force is over 0.15 eV/Å. A learned potential proposes how the ions follow a strain or a field, and directions in which it slides are pinned. That can leave one cell's modulus a fifth too high. The moduli are Voigt's averages, an upper bound. Neighbours are counted within 1.32 times the cation's usual distance to its three nearest anions, and their means are over the cations. The mean bond length averages each kind of bond's median. The formation energy is from the elements' crystals and molecules, whose runs had their own cutoff and k-meshes, with no correction. The electrons' responses are plain r²SCAN's. The spectrum is of independent electrons on a finer mesh, with the empty bands raised by HSE06's shift. Tauc's line is fitted where α is 30,000 to 200,000 per cm, and no gap is given where it ends well below the cells' lowest transitions. The index is at 633 nm, from ε∞ in a finite field, with that spectrum's dispersion.", "check_against_measurements": {"summary": "Against measurements on dense films and bulk glasses of oxides and oxynitrides, this method's mean error, and its root-mean-square error in a change, were: density 1% low and 5% (45 cases); Young's modulus 18% low and 21% (29 cases); index 1% high and 3% (34 cases); dielectric constant κ 3% low and 37% (76 cases); Tauc gap 13% low and 23% (31 cases, and 1 with no value). Over amorphous materials of all sorts, they were 1% high and 2% for 50 bond lengths, and 1% high and 13% for 53 coordination numbers. No formation energy or thermal conductivity was compared.", "properties": {"density": {"bar": "met", "least_change_taken_as_resolved": "12%"}, "Young's modulus": {"bar": "missed, with an error in a change of 21% (23% among films), against a bar of 11% and 64% for predicting no change", "least_change_taken_as_resolved": "26%"}, "refractive index": {"bar": "missed, with an error in a change of 4.1% among films, against a bar of 3.5% and 19% for predicting no change", "least_change_taken_as_resolved": "7%"}, "dielectric constant κ": {"bar": "missed, with an error in a change of 37% (45% among films), against a bar of 15% and 90% for predicting no change", "least_change_taken_as_resolved": "45%"}, "Tauc gap": {"bar": "missed, with an error in a change of 23%, against a bar of 9% and 39% for predicting no change", "least_change_taken_as_resolved": "26%"}, "mean bond length": {"bar": "missed, with an error in a change of 2.7% among films, against a bar of 2% and 22% for predicting no change", "least_change_taken_as_resolved": "4%"}, "mean coordination number": {"bar": "missed, with an error in a change of 13% (15% among films), against a bar of 10% and 69% for predicting no change", "least_change_taken_as_resolved": "17%"}}}, "atoms_in_the_cell": {"Al": 4, "N": 44, "O": 16, "Si": 38}, "density_g_per_cm3": 2.986, "youngs_modulus_gpa": 218.321, "mean_coordination": 4.0, "mean_bond_length_angstrom": 1.732, "formation_energy_ev_per_atom": -1.519, "bulk_modulus_gpa": 132.155, "shear_modulus_gpa": 89.135, "failures": [], "structure_from_the_learned_potential": {"cubic_cell_side_angstrom": 10.45, "positions_angstrom": {"Al": [[4.006, 1.792, 9.815], [2.348, 6.787, 6.975], [1.319, 0.096, 10.088], [5.155, 10.17, 5.469]], "N": [[3.762, 6.92, 2.891], [7.41, 9.711, 8.935], [0.115, 6.506, 9.108], [5.821, 3.333, 4.564], [9.79, 7.761, 4.885], [3.029, 0.289, 9.779], [8.288, 3.708, 2.999], [8.374, 10.133, 5.259], [8.526, 2.14, 5.169], [6.38, 0.794, 6.576], [3.468, 0.464, 5.801], [0.705, 1.817, 9.726], [3.264, 3.832, 3.386], [1.12, 5.42, 6.908], [8.93, 8.53, 2.057], [8.958, 4.563, 8.581], [7.18, 6.066, 1.797], [6.84, 2.01, 9.198], [3.431, 8.867, 1.239], [9.565, 0.696, 2.905], [2.97, 3.366, 5.982], [0.035, 9.393, 9.467], [4.777, 8.284, 5.531], [3.208, 3.056, 0.466], [5.452, 0.425, 0.504], [8.613, 0.443, 0.273], [9.275, 0.978, 7.778], [6.948, 1.335, 2.897], [6.666, 3.517, 7.281], [8.278, 4.874, 5.506], [6.235, 7.198, 7.799], [0.957, 10.341, 1.527], [5.221, 5.412, 5.685], [6.048, 8.562, 1.728], [9.142, 8.363, 7.412], [4.295, 2.078, 8.039], [9.572, 5.438, 0.789], [4.922, 6.417, 0.246], [0.446, 3.644, 4.643], [9.256, 6.129, 3.366], [7.037, 4.729, 10.007], [5.612, 3.784, 1.801], [1.093, 7.803, 2.507], [0.975, 2.805, 1.951]], "O": [[2.649, 9.249, 3.881], [7.194, 7.225, 5.278], [4.266, 1.555, 2.47], [1.493, 8.189, 7.534], [2.073, 6.225, 0.717], [1.248, 5.32, 2.877], [1.637, 1.132, 3.911], [5.255, 10.044, 3.717], [8.038, 7.257, 9.726], [4.74, 8.662, 9.368], [0.652, 9.897, 5.634], [0.315, 3.295, 7.345], [3.659, 6.499, 8.123], [1.051, 4.343, 9.788], [2.569, 6.847, 5.222], [1.654, 1.317, 7.291]], "Si": [[5.927, 2.005, 7.675], [0.156, 8.074, 8.384], [6.658, 3.054, 3.047], [0.125, 4.927, 8.182], [2.059, 10.433, 5.007], [1.525, 3.799, 3.282], [7.468, 3.624, 8.786], [2.17, 6.487, 2.334], [9.436, 10.118, 1.544], [0.647, 5.801, 0.089], [1.343, 3.961, 6.096], [8.509, 5.66, 9.845], [4.158, 9.747, 10.402], [7.602, 8.129, 8.338], [6.61, 4.318, 5.795], [5.523, 0.477, 2.416], [3.161, 1.79, 6.817], [4.03, 3.096, 1.984], [6.969, 0.531, 10.086], [9.059, 10.262, 9.099], [8.613, 5.177, 2.186], [8.281, 0.896, 3.971], [9.995, 7.63, 3.184], [5.762, 7.02, 6.101], [0.675, 1.258, 2.621], [7.441, 7.744, 1.664], [3.6, 7.775, 4.436], [2.06, 9.153, 2.21], [8.59, 6.474, 4.92], [9.109, 3.632, 4.598], [4.866, 7.08, 8.99], [4.233, 4.07, 4.875], [9.628, 9.118, 5.832], [0.321, 1.808, 8.067], [4.641, 7.632, 1.541], [8.1, 0.966, 6.402], [6.017, 5.187, 0.817], [1.499, 2.961, 0.251]]}}, "structure_relaxed_by_dft": {"cubic_cell_side_angstrom": 10.443, "positions_angstrom": {"Al": [[4.0, 1.79, 9.808], [2.35, 6.776, 6.97], [1.31, 0.099, 10.074], [5.154, 10.162, 5.471]], "N": [[3.762, 6.924, 2.889], [7.399, 9.706, 8.928], [0.097, 6.494, 9.095], [5.818, 3.33, 4.555], [9.798, 7.739, 4.904], [3.015, 0.287, 9.74], [8.281, 3.706, 3.0], [8.382, 10.122, 5.249], [8.515, 2.138, 5.161], [6.377, 0.787, 6.57], [3.47, 0.465, 5.8], [0.692, 1.82, 9.713], [3.265, 3.829, 3.382], [1.128, 5.409, 6.906], [8.923, 8.529, 2.083], [8.946, 4.552, 8.573], [7.169, 6.066, 1.811], [6.85, 2.014, 9.185], [3.424, 8.876, 1.235], [9.565, 0.695, 2.91], [2.97, 3.365, 5.973], [0.032, 9.381, 9.467], [4.77, 8.278, 5.54], [3.201, 3.045, 0.467], [5.431, 0.433, 0.489], [8.596, 0.434, 0.28], [9.278, 0.962, 7.762], [6.952, 1.322, 2.88], [6.656, 3.515, 7.271], [8.274, 4.872, 5.507], [6.229, 7.187, 7.797], [0.953, 10.338, 1.522], [5.219, 5.413, 5.668], [6.039, 8.583, 1.741], [9.139, 8.367, 7.409], [4.292, 2.074, 8.036], [9.563, 5.442, 0.788], [4.93, 6.422, 0.248], [0.444, 3.64, 4.636], [9.244, 6.127, 3.367], [7.04, 4.732, 10.009], [5.611, 3.776, 1.796], [1.093, 7.811, 2.511], [0.969, 2.807, 1.946]], "O": [[2.649, 9.243, 3.881], [7.194, 7.224, 5.286], [4.27, 1.546, 2.471], [1.5, 8.18, 7.531], [2.063, 6.242, 0.71], [1.253, 5.321, 2.872], [1.642, 1.131, 3.908], [5.248, 10.036, 3.724], [8.045, 7.254, 9.696], [4.74, 8.653, 9.365], [0.655, 9.888, 5.624], [0.298, 3.29, 7.332], [3.66, 6.493, 8.113], [1.054, 4.339, 9.778], [2.576, 6.833, 5.218], [1.653, 1.326, 7.271]], "Si": [[5.923, 2.0, 7.667], [0.157, 8.068, 8.378], [6.653, 3.042, 3.04], [0.119, 4.914, 8.166], [2.063, 10.429, 5.011], [1.525, 3.797, 3.276], [7.454, 3.63, 8.776], [2.17, 6.492, 2.33], [9.427, 10.113, 1.547], [0.642, 5.797, 0.084], [1.342, 3.954, 6.089], [8.513, 5.668, 9.828], [4.138, 9.743, 10.377], [7.594, 8.128, 8.329], [6.607, 4.316, 5.785], [5.525, 0.456, 2.407], [3.166, 1.795, 6.808], [4.027, 3.086, 1.983], [6.959, 0.535, 10.079], [9.05, 10.252, 9.093], [8.609, 5.171, 2.183], [8.275, 0.889, 3.965], [9.998, 7.623, 3.2], [5.756, 7.015, 6.102], [0.675, 1.261, 2.622], [7.423, 7.747, 1.748], [3.604, 7.769, 4.436], [2.061, 9.158, 2.207], [8.587, 6.468, 4.924], [9.099, 3.629, 4.595], [4.867, 7.07, 8.987], [4.233, 4.067, 4.864], [9.627, 9.105, 5.834], [0.319, 1.802, 8.055], [4.638, 7.637, 1.538], [8.098, 0.96, 6.394], [6.016, 5.185, 0.825], [1.493, 2.956, 0.249]]}}, "run_times": ["melt and quench on the learned potential PET-MAD-S 1.6 (with VASP's single points, to correct its pressure), 6 runs (100 to 102 atoms): 3,693 to 6,710 s each on 4 vCPUs (AMD EPYC, Intel Xeon).", "r²SCAN+rVV10 relaxation in VASP, 6 runs (100 to 102 atoms): 167 to 1,469 s each on 16 vCPUs (AMD EPYC, Intel Xeon).", "r²SCAN response to a field in VASP, 4 runs (100 to 102 atoms): 747 to 1,206 s each on 16 vCPUs (AMD EPYC, Intel Xeon).", "r²SCAN+rVV10 force constants in VASP, 4 runs (100 to 102 atoms): 469 to 713 s each on 16 vCPUs (AMD EPYC).", "r²SCAN+rVV10 elastic constants in VASP, 6 runs (100 to 102 atoms): 567 to 947 s each on 16 vCPUs (AMD EPYC, Intel Xeon).", "HSE06 levels in VASP, 4 runs (100 to 102 atoms): 85 to 125 s each on 16 vCPUs (AMD EPYC, Intel Xeon).", "r²SCAN optical spectrum in VASP, 4 runs (100 to 102 atoms): 426 to 528 s each on 16 vCPUs (AMD EPYC, Intel Xeon)."]}